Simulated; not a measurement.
{"formula": "La3Ni2Zn9", "space_group": "Immm", "property": "electric field gradients and quadrupole couplings", "method": {"name": "r²SCAN", "program": "our DFT code", "known_error": "In our tests on 74 crystals, 83 quadrupole couplings of various elements lay typically 10% from the measured ones, and within 25% four times in five, though small ones can be far off."}, "notes": ["The gradients are for atoms at rest. Vzz is the tensor's principal value of largest size. A coupling is the size of eQVzz/h, for the isotope's tabulated quadrupole moment Q (Stone, IAEA, INDC(NDS)-0833, 2021). A site's number counts its element's sites in the structure's order.", "The gradient at Ni is less sure than the known error says. In our repeats of gradients over 0.3 × 10²¹ V/m² that passed our other checks, our DFT code's and VASP's sizes differed by over a quarter at 17 of 48 sites of Ni and 12 of 44 of Ir, against 4% of all others."], "caution": "Some of these results are doubtful; see the notes after them.", "structure": {"cell": {"a": 4.34, "b": 9.231, "c": 12.886}, "sites": [["La", "2a", 0, 0, 0], ["La", "4i", 0, 0, 0.3078], ["Ni", "4h", 0, 0.2053, 0.5], ["Zn", "2d", 0.5, 0, 0.5], ["Zn", "8l", 0, 0.2848, 0.1181], ["Zn", "8l", 0, 0.3515, 0.338]], "relaxed_in": "r²SCAN", "starting_structure": "a calculated one from the Alexandria database"}, "values": {"sites": {"La1": {"Vzz_1e21_V_per_m2": 4.84, "asymmetry": 0.95, "Vzz_axis": "along c", "isotope": "139La", "quadrupole_coupling_size_MHz": 24.1, "highest_NQR_line_MHz": 4.66}, "La2": {"Vzz_1e21_V_per_m2": -6.76, "asymmetry": 0.48, "Vzz_axis": "along a", "isotope": "139La", "quadrupole_coupling_size_MHz": 33.7, "highest_NQR_line_MHz": 7.04}, "Ni": {"Vzz_1e21_V_per_m2": 3.25, "asymmetry": 0.97, "isotope": "61Ni", "quadrupole_coupling_size_MHz": 12.7, "highest_NQR_line_MHz": 7.31}, "Zn1": {"Vzz_1e21_V_per_m2": -3.54, "asymmetry": 0.21, "isotope": "67Zn", "quadrupole_coupling_size_MHz": 10.4, "highest_NQR_line_MHz": 3.1}, "Zn2": {"Vzz_1e21_V_per_m2": 4.9, "asymmetry": 0.88, "isotope": "67Zn", "quadrupole_coupling_size_MHz": 14.5, "highest_NQR_line_MHz": 3.9}, "Zn3": {"Vzz_1e21_V_per_m2": -4.69, "asymmetry": 0.58, "isotope": "67Zn", "quadrupole_coupling_size_MHz": 13.8, "highest_NQR_line_MHz": 3.92}}}, "ground_state": {"method": "r²SCAN", "program": "our DFT code", "energy_above_hull_meV_per_atom": 61, "magnetic_order": "none"}, "notes_on_the_results": {"notes": ["At Ni, Zn1, Zn2 and Zn3, a coarser mesh of k-points may change the gradient by up to a quarter, or by 0.04 × 10²¹ V/m² where it is small.", "Where the asymmetry is near 1, Vzz's sign and axis say little."]}, "run_times": {"this_property": ["Our DFT code, r²SCAN single point with electric field gradients, 2 runs (14 atoms): 25 s (400 k-points) and 49 s (768 k-points) on 16 vCPUs (Intel Xeon)."]}}